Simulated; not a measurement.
{"formula": "YSc3Pt2", "space_group": "Pmc2_1", "property": "optical response and colour of a metal", "method": {"name": "r²SCAN", "program": "dft", "known_error": "In our tests on 21 metals, its reflectance near 633 nm missed the measured one by 4 percentage points in the median, but by 19 to 28 in copper, TiN and AuAl₂, and in an earlier test by 38 in VN."}, "notes": ["The spectrum is that of independent particles, without local fields or spin–orbit coupling. The free electrons' damping isn't calculated, but taken as 0.1 eV. The transitions between bands are smeared by 0.1 eV, and their lifetimes, which would smooth peaks and dips, are left out.", "A reflectance is a flat surface's at normal incidence, and the colour is that of its mirror reflection in daylight. They and ε are means over polarisations. The film is free-standing and has that mean ε, and the sunlight is AM1.5G. The sphere is far smaller than the wavelength, and a value for a range is a mean over photon energy.", "The lowest plasmon is taken as the first energy at which ε₁ rises through zero with an ε₂ under 2, or under 5 if that zero is sharp. The strongest peak of energy loss can lie far higher. Over 8 eV ε₁ often grazes zero, so the plasmon can be many eV wide, and another zero could have counted. Its energy hasn't been tested against measurement."], "values": {"unscreened_plasma_energy_of_free_electrons_eV": 1.9, "least_unscreened_plasma_energy_over_polarisations_eV": 1.56, "polarisation_of_plasmon_and_onset": "along a", "lowest_plasmon_eV": 12.93, "interband_onset_eV": null, "reflectance_percent": {"450 nm": 40, "550 nm": 48, "633 nm": 52, "650 nm": 52}, "permittivity_at_633_nm": {"ε1": -0.42, "ε2": 18}, "interband_ε2": {"0.5 eV": 69, "0.75 eV": 34, "1 eV": 19, "1.25 eV": 17, "1.5 eV": 20, "2 eV": 17, "3 eV": 8.6, "5 eV": 11}, "plasmonic_quality_−ε1/ε2_at_633_nm": 0.02, "colour_CIELAB": {"L*": 75, "a*": 1, "b*": 9, "C*": 9}, "sunlight_absorbed_by_an_opaque_piece_percent": 49, "daylight_through_a_10_nm_film_percent": 31, "width_of_hyperbolic_range_eV": 0.0, "absorption_of_a_small_sphere_in_water_um2_per_um3": {"400 to 700 nm": 20, "700 to 1350 nm": 6.5}, "mean_interband_ε2_from_800_to_2500_nm": 27}, "structure": {"cell": {"a": 4.534, "b": 8.357, "c": 6.792}, "sites": [["Y", "2a", 0, 0.0754, 0], ["Sc", "2a", 0, 0.3343, 0.3675], ["Sc", "2b", 0.5, 0.1846, 0.6548], ["Sc", "2b", 0.5, 0.4233, 0.0266], ["Pt", "2a", 0, 0.3514, 0.7627], ["Pt", "2b", 0.5, 0.157, 0.2639]], "relaxed_in": "r²SCAN", "starting_structure": "a calculated one from the Alexandria database"}, "ground_state": {"method": "r²SCAN", "program": "dft", "energy_above_hull_meV_per_atom": 9, "magnetic_order": "none"}, "notes_on_the_results": {"notes": ["The free electrons' plasma energy is 1.90 eV (2.2 along a, 1.9 along b and 1.6 along c). The plasmon is given for light polarised along a, where the crystal conducts best. That polarisation's ε₁ first rises through zero at 1.14 eV, but with an ε₂ of 14 that is too damped to count as a plasmon. The lowest zero that is sharp, or has little loss, is the plasmon at 12.93 eV.", "Up to 8 eV, the mean ε₂ of the transitions between bands has local peaks of 22 at 1.7 eV and 12 at 4.9 eV. For light polarised along a, the ε₂ of the transitions between bands is already over 1 at 0.3 eV, the lowest energy that is looked at, so no onset is given. A clear window, in which it stays under 1 just above the plasmon, is looked for only where the plasmon lies under 5 eV.", "At 633 nm, by axis, ε is −0.36 + 16i along a, 0.21 + 18i along b and −1.1 + 20i along c. Depending on the polarisation, it reflects 51% along a, 52% along b and 55% along c, a contrast of 4 points.", "Between 0.5 and 5 eV, a small sphere of it in water absorbs with its most prominent peak at 3.07 eV, where its cross-section for each volume is 28 μm² per μm³ and ε is −0.18 + 7.2i for the polarisation that absorbs most. By 5 eV that cross-section has risen further, to 45. The sphere's plasmon needs ε₁ near −3.5 and a small ε₂.", "From 2.47 eV to 3.08 eV, ε₁ is negative for one polarisation and positive for another, and that is the widest of several such stretches. But to count as hyperbolic it has to be larger in size than ε₂ in both, and no such range is 0.05 eV wide. Within that stretch it comes nearest at 2.88 eV, where ε is 2.9 + 7.6i along a, 2.6 + 9.9i along b and −2.3 + 10i along c."]}, "run_times": {"this_property": ["r²SCAN single point with independent-particle optics (12 atoms, 240 k-points, 120-point k-mesh for the optics, 216 bands, k·p interpolation between the k-points): 3.1 min on 4 vCPUs (AMD EPYC)."]}}